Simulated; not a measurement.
{"formula": "La4Ce3AcN8", "space_group": "R-3m", "property": "electric field gradients and quadrupole couplings", "method": {"name": "r²SCAN", "program": "dft", "known_error": "In our tests on 74 crystals, none a known magnet or with a U, 83 quadrupole couplings lay typically 10% from the measured ones, but small ones can be far off, and in four salts with nearly degenerate d orbitals Fe's Mössbauer splittings were mostly 1.6 to 3 times too large."}, "notes": ["The gradients are for atoms at rest. Vzz is the tensor's principal value of largest size. A coupling is the size of eQVzz/h, for the isotope's tabulated quadrupole moment Q (Stone, IAEA, INDC(NDS)-0833, 2021). A site's number counts its element's sites in the structure's order.", "Spin–orbit coupling is left out, which can move the gradients at and beside Ce. In our tests it moved some heavy elements' by next to nothing, and Bi's in Bi₂Se₃ by over half.", "We haven't compared a gradient at Ac with measurement, so the known error doesn't cover it.", "The gradients are those of the magnetic state, whose order, uneven filling of the orbitals or slight distortion can give a site a gradient or an asymmetry that the structure's symmetry forbids. Where it makes a site's atoms differ, the largest is given. An NQR line leaves out the hyperfine field of that order, which would split it.", "The remaining notes are on the crystal's structure and ground state.", "r²SCAN leaves the 4f electron of trivalent Ce at the Fermi level, which can make an insulator a metal. A partly filled 4f shell has several states in r²SCAN, and a calculation can end in one that is up to 0.1 eV per atom above the lowest.", "r²SCAN can give a metal moments that are too large, or that the real one lacks, and can choose the wrong order."], "caution": "Some of these results are doubtful; see the notes after them.", "values": {"sites": {"La1": {"Vzz_1e21_V_per_m2": -7.16, "asymmetry": 0.0, "isotope": "139La", "quadrupole_coupling_size_MHz": 35.7, "highest_NQR_line_MHz": 7.64}, "La2": {"Vzz_1e21_V_per_m2": 4.78, "asymmetry": 0.57, "isotope": "139La", "quadrupole_coupling_size_MHz": 23.8, "highest_NQR_line_MHz": 4.92}, "Ce": {"Vzz_1e21_V_per_m2": null}, "Ac": {"Vzz_1e21_V_per_m2": 18.3, "asymmetry": 0.0}, "N1": {"Vzz_1e21_V_per_m2": -0.04, "asymmetry": 0.0, "Vzz_axis": "along c", "isotope": "14N", "quadrupole_coupling_size_MHz": 0.021, "highest_NQR_line_MHz": 0.016}, "N2": {"Vzz_1e21_V_per_m2": -1.02, "asymmetry": 0.02, "Vzz_axis": "along its bonds to Ac and La", "isotope": "14N", "quadrupole_coupling_size_MHz": 0.505, "highest_NQR_line_MHz": 0.382}}}, "structure": {"cell": {"a": 7.411, "c": 18.164}, "sites": [["La", "3a", 0, 0, 0], ["La", "9e", 0.5, 0, 0], ["Ce", "9d", 0.5, 0, 0.5], ["Ac", "3b", 0, 0, 0.5], ["N", "6c", 0, 0, 0.2455], ["N", "18h", 0.16, 0.84, 0.0867]], "relaxed_in": "r²SCAN", "starting_structure": "a calculated one from the Alexandria database"}, "ground_state": {"method": "r²SCAN", "program": "dft", "energy_above_hull_meV_per_atom": 28, "magnetic_order": "antiferromagnetic", "kind_of_order_is_decided_in_this_method": false}, "notes_on_the_results": {"notes": ["In 10²¹ V/m², Vzz comes out as −4.84 (asymmetry 0.77) at Ce. That isn't given as a value, since the f shell may be partly filled, and this calculation can't be relied on for which of its orbitals are filled.", "By Löwdin's projections, N1's p orbital along the axis of Vzz holds 1.37 electrons, and the two across it 1.37 each on average; N2's p orbital along the axis of Vzz holds 1.39 electrons, and the two across it 1.36 each on average. These counts move charge from anions to cations, so they compare only between sites with like neighbours, and to about 0.03 electron. In our tests an imbalance of under 0.2 electron followed the gradient poorly.", "At La1, La2 and Ac, a coarser mesh of k-points may change the gradient by up to a quarter, or by 0.04 × 10²¹ V/m² where it is small.", "The remaining notes are on the crystal's structure and ground state.", "The magnetic order is undecided, since the lowest states are too close to rank with confidence."]}, "run_times": {"this_property": ["r²SCAN single point with electric field gradients, 2 runs (32 atoms, spin-polarised): 52 s (108 k-points) and 1.9 min (196 k-points) on 16 vCPUs (Intel Xeon).", "r²SCAN single point (32 atoms, 512 k-points, spin-polarised): 4.0 min on 16 vCPUs (Intel Xeon).", "Together these used 1.8 vCPU-hours."]}}